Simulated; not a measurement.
{"defect": "a vacancy of O", "place": "7.4 Å from the electrode's outer plane at interface 2, in the amorphous HfO₂", "stack": "amorphous HfO₂ between Ti₃AlC(001) electrodes", "series": ["A vacancy of O, in a stack of amorphous HfO₂ between Ti₃AlC(001) electrodes, by its depth"], "model": "The clean cell has 285 atoms and an area of 139 Å², with sides of 11.8 and 11.8 Å. It repeats the electrode and the oxide with no vacuum, so it's a shorted capacitor with two interfaces, whose outer planes of metal are 18.5 Å apart. The electrode is 5 atomic planes of cubic antiperovskite Ti₃AlC(001), ending in its planes of Ti and Al, as a stand-in for TiAlC. It has r²SCAN's lattice. The oxide has its exact formula, with no further oxygen for the electrode. So thin a glass lies partly in layers along the electrodes. The learned potential PET-MAD melted the oxide and cooled it over 19 ps to its bulk's density, with springs that kept the electrode whole and the layers from mixing. r²SCAN took the lowest of 3 such stacks, tried 14 local disturbances on it (none of the last round lowered it by over 0.06 eV), and relaxed its atoms and period. It is one model, and a real interface has many structures. A barrier comes from a straight line through the oxide's inner potentials, extended towards the metal, though in a glass they can bend. ", "method": "Plane-wave PAW DFT, with waves that fade out about a cutoff of 510 eV and end at 561, a shifted 2×2×1 k-mesh and 0.2 eV of Gaussian smearing, extrapolated to none. The meta-GGA r²SCAN and the screened hybrid HSE06 each relaxed all the atoms, and the meta-GGA LAK is a single point on r²SCAN's structures. Each functional's last run had a search for lower electronic states, and a free spin unless a note says otherwise. A hybrid gives the oxide the widest gap of these, and is the least suited to the metal. The learned potential PET-MAD relaxed 8 starts at this site. r²SCAN relaxed 2 of the resulting forms and the unrelaxed site, and then the lowest with its ions moved as for a higher and a lower charge. HSE06 began from r²SCAN's lowest, from any near rival of another charge, from the unrelaxed site, and with those moves if a level lay near the Fermi level. Before r²SCAN's lowest form was chosen, another learned potential relaxed 64 distortions of the best so far, which gave no new form to try. The lattice is the clean stack's. Every formation energy includes r²SCAN's step to a 4×4×1 mesh, which is +0.00 eV. The oxide's band edges are its bulk's in the same functional, lined up by the potential at its inner atoms. A glass's lie in the tails of its bands. The cell is neutral, so any charge on the defect comes from the electrodes, whose Fermi level sets it. Every value is for this cell's 7.2 × 10¹³ defects per cm², with no correction to a lone defect. Inside the oxide that density favours smaller charges, lowers a positive defect's levels and raises a negative one's. No value has vibrations or temperature.", "known_errors": "Against 10 measured barriers for electrons, in stacks with stoichiometric interfaces, HSE06 was 1.34 eV off on average (42% of their size), mostly too low. That failed our check, as it did no better between like cases than predicting no change. Against 8 measured barriers for electrons, in stacks with oxidised interfaces, HSE06 was 0.80 eV off on average (25% of their size), mostly too low. That failed our check, as it did no better between like cases than predicting no change. A defect's shift of the barrier had the measured sign in 9 of 9 cases in HSE06, as a median over sites, though 7 of those medians were under 0.1 eV. No formation energy or size of a shift was checked. Where this model's barriers differ from a real gate's, a defect inside the oxide can take another charge there, and its energy differs by about its charge times that. In r²SCAN, doubling the cell's area (at one k-point) lowered the formation energies of charged defects inside the oxide by 0.07 to 0.21 eV in HfO₂ (four cases, averaging 3.5% of their mean size) and by 0.4 to 0.5 eV in SiO₂ (three, 23%). It moved two in amorphous Al₂O₃ by −0.1 and +0.7 eV, the second of which had rebuilt the small cell's glass, and two at an interface by up to 0.06 eV. A harder search, from other random starts, agreed within 0.02 eV in 22 of 23 sampled cases, and lowered one O vacancy in a glass by 1.4 eV (23%). Both used only PET-MAD. Further starts from another learned potential lowered 5 of 50 cases by over 0.1 eV, by a median of 0.4 eV (19%) and up to 4.8, and the method says whether this case had those. No search annealed, so a lower form can still be missed, above all in a glass.", "notes": ["In r²SCAN the oxide's inner atoms hold a little charge at the Fermi level, in the tails of the electrode's states or in states of their own.", "With a free spin HSE06 makes a false magnet of this electrode (0.10 μB on its average atom), which its values here include."], "conventions": "A formation energy exchanges atoms with O₂ molecules. Edges and peaks count from the Fermi level, and the near atoms' places from the defect, with z rising through the oxide from interface 1 to 2. The barrier runs from the Fermi level to the oxide's conduction edge, and HSE06's is for its own relaxed stack. The bands' shift fades towards a far electrode because the two are shorted. A peak is one in the density of Kohn–Sham states on the oxide's atoms near the defect, between −5 and +2.8 eV, and isn't a charge transition level. An orbital of both spins that lay wholly on those atoms would count as two states. The defect's charge state counts from the clean site, and is inferred from the count of electrons, the spin and the electrode's gain of Bader electrons, where those agree. Other charge states are given if they were found within 0.7 eV in r²SCAN, or 0.35 in HSE06. The electrode's gain is a tenth to four fifths of the charge, since the oxide's polarisation offsets part of it, and its outer layer can take part. The energy of moving this site's O atom elsewhere is the vacancy's formation energy plus that of the O in its new place, in a separate cell with r²SCAN's structure, so the two don't interact. A negative scavenging energy means that the electrode's interior would take it. An O that is added at the interface often takes another's site and pushes that one along it or into the oxide, so its energy depends on this model's structure.", "the_site_in_the_clean_stack_in_r²SCAN": [{"atom": "O278", "bonds_angstrom": ["Hf 1.99", "Hf 2.05", "Hf 2.08"], "bader_charge": -1.35}], "formation_energy_eV": {"HSE06": 6.11, "LAK": 6.22, "r²SCAN": 6.34}, "inferred_charge_state": {"HSE06": "0", "LAK": "0", "r²SCAN": "0"}, "scavenging_energies_eV": {"between the electrode's inner atoms": {"HSE06": 1.88, "LAK": 2.16, "r²SCAN": 1.98}, "in a vacancy of C that the electrode already has": {"HSE06": 0.53, "LAK": 0.77, "r²SCAN": 0.48}}, "moving_its_O_to_the_nearer_interface_eV": {"HSE06": 0.82, "LAK": 0.77, "r²SCAN": 0.86}, "electron_barrier_of_the_clean_interface_eV": {"HSE06": 0.91, "LAK": 0.63, "r²SCAN": 0.61}, "agreement_of_the_functionals": {"formation_energy": "the same sign in all, with a spread of 0.23 eV, or 4% of its mean size"}, "relaxed_structure": {"HSE06": {"bonds_angstrom": {"Hf187": {"O219": 1.91, "O235": 2.02, "O104": 2.1, "O178": 2.22, "O136": 2.72, "Hf141": 3.51}, "Hf141": {"O282": 2.0, "O226": 2.05, "O176": 2.1, "O189": 2.12, "O169": 2.14, "O161": 2.6, "Hf187": 3.51}, "Hf261": {"O105": 2.08, "O176": 2.09, "O178": 2.16, "O124": 2.18, "O136": 2.19, "O272": 2.2}}, "distances_across_the_vacancy_angstrom": {"Hf187–Hf261": {"now": 3.14, "clean": 3.3}, "Hf141–Hf261": {"now": 3.28, "clean": 3.39}, "Hf187–Hf141": {"now": 3.51, "clean": 3.74}}, "largest_move_of_a_host_atom_angstrom": {"within 5 Å": 0.18, "beyond": 0.14}, "near_atoms_angstrom": {"Hf187": [1.57, 0.39, 0.92], "Hf141": [-0.45, -0.55, -1.8], "Hf261": [-1.28, -0.88, 1.35], "O176": [-1.9, -1.43, -0.57], "O136": [-0.78, 1.14, 2.06], "O282": [0.33, 1.26, -2.12], "O178": [0.71, -1.28, 2.1], "O219": [2.71, -0.69, -0.17], "O104": [1.78, 2.32, 0.12], "O105": [-2.83, 0.4, 0.82], "O226": [1.36, -0.97, -2.68], "O126": [-1.81, 2.49, -1.04], "Hf196": [0.18, 3.06, -1.16], "O161": [0.04, -3.05, -1.28], "Hf284": [-2.19, 2.43, 0.97], "O169": [-2.27, 0.26, -2.56], "O124": [-1.29, -3.05, 1.45], "O235": [2.32, 1.22, 2.6], "O189": [-0.92, -1.76, -3.47], "O272": [-2.67, -1.5, 2.94]}}, "r²SCAN": {"bonds_angstrom": {"Hf187": {"O219": 1.92, "O235": 2.02, "O104": 2.09, "O178": 2.22, "O136": 2.65, "Hf141": 3.5}, "Hf141": {"O282": 2.0, "O226": 2.05, "O176": 2.1, "O189": 2.12, "O169": 2.15, "O161": 2.58, "Hf187": 3.5}, "Hf261": {"O176": 2.08, "O105": 2.08, "O178": 2.16, "O124": 2.19, "O272": 2.19, "O136": 2.21}}, "distances_across_the_vacancy_angstrom": {"Hf187–Hf261": {"now": 3.13, "clean": 3.29}, "Hf141–Hf261": {"now": 3.26, "clean": 3.37}, "Hf187–Hf141": {"now": 3.5, "clean": 3.74}}, "new_bonds_between_host_atoms_angstrom": {"O136–Hf187": 2.65}, "largest_move_of_a_host_atom_angstrom": {"within 5 Å": 0.19, "beyond": 0.18}}}, "electrons": {"HSE06": {"oxide_edges_nearest_the_defect_in_the_clean_stack_eV": {"valence": -4.53, "conduction": 1.02}, "those_edges_as_the_layer_of_defects_shifts_them_eV": {"valence": -4.55, "conduction": 1.0}, "peaks_that_it_adds_in_that_gap": [{"eV": -1.68, "state": "filled", "states_on_the_near_atoms": 1.7, "mostly_on": ["Hf187", "Hf141", "Hf261"]}], "bader_electrons_gained_by_the_electrode": 0.0, "bader_charges": {"Hf187": 2.23, "Hf141": 2.41, "Hf261": 2.29}, "their_changes_from_the_clean_stack": {"Hf187": -0.5, "Hf141": -0.31, "Hf261": -0.47}, "spin_on_the_near_atoms_muB": 0.0, "shift_of_the_oxide's_bands_eV_by_distance_from_that_interface": {"4 Å": -0.01, "7 Å": -0.01, "10 Å": -0.02, "13 Å": -0.02, "15 Å": -0.01}}, "LAK": {"oxide_edges_nearest_the_defect_in_the_clean_stack_eV": {"valence": -3.84, "conduction": 0.74}, "those_edges_as_the_layer_of_defects_shifts_them_eV": {"valence": -3.84, "conduction": 0.75}, "peaks_that_it_adds_in_that_gap": [{"eV": -1.4, "state": "filled", "states_on_the_near_atoms": 1.7, "mostly_on": ["Hf187", "Hf141", "Hf261"]}], "bader_electrons_gained_by_the_electrode": 0.0, "bader_charges": {"Hf187": 2.26, "Hf141": 2.4, "Hf261": 2.25}, "their_changes_from_the_clean_stack": {"Hf187": -0.47, "Hf141": -0.33, "Hf261": -0.51}, "spin_on_the_near_atoms_muB": 0.0, "shift_of_the_oxide's_bands_eV_by_distance_from_that_interface": {"4 Å": 0.0, "7 Å": 0.01, "10 Å": -0.01, "13 Å": -0.01, "15 Å": 0.0}}, "r²SCAN": {"oxide_edges_nearest_the_defect_in_the_clean_stack_eV": {"valence": -3.73, "conduction": 0.72}, "those_edges_as_the_layer_of_defects_shifts_them_eV": {"valence": -3.72, "conduction": 0.72}, "peaks_that_it_adds_in_that_gap": [{"eV": -1.24, "state": "filled", "states_on_the_near_atoms": 1.7, "mostly_on": ["Hf187", "Hf141", "Hf261"]}], "bader_electrons_gained_by_the_electrode": -0.01, "bader_charges": {"Hf187": 2.22, "Hf141": 2.33, "Hf261": 2.25}, "their_changes_from_the_clean_stack": {"Hf187": -0.46, "Hf141": -0.34, "Hf261": -0.47}, "spin_on_the_near_atoms_muB": 0.0, "shift_of_the_oxide's_bands_eV_by_distance_from_that_interface": {"4 Å": 0.0, "7 Å": 0.0, "10 Å": -0.02, "13 Å": -0.01, "15 Å": 0.0}}}, "run_times": ["search of the defect's forms with the learned potential PET-MAD, 5 runs (284 to 286 atoms): 180 to 437 s each on 16 vCPUs (AMD EPYC, Intel Xeon).", "relaxation with r²SCAN (285 atoms): 162 s on 16 vCPUs (AMD EPYC).", "single point with r²SCAN, 6 runs (284 to 286 atoms): 2,310 to 4,754 s each on 32 vCPUs (AMD EPYC, Intel Xeon).", "relaxation with r²SCAN, 19 runs (284 to 286 atoms): 930 to 4,813 s each on 32 vCPUs (AMD EPYC, Intel Xeon).", "relaxation with r²SCAN, 2 runs (284 atoms): 79 to 81 s each on one H100.", "relaxations with a learned potential, and not DFT, 5 runs (284 to 286 atoms): 6 to 13 s each on one shared H100.", "single point with r²SCAN, 2 runs (284 atoms): 118 to 146 s each on one H100.", "single point with r²SCAN, 5 runs (284 to 286 atoms): 103 to 259 s each on one H200.", "single point with HSE06, 8 runs (284 to 286 atoms): 103 to 978 s each on one H200.", "relaxation with HSE06, 2 runs (285 atoms): 213 to 276 s each on one H200.", "relaxation with HSE06, 3 runs (284 atoms): 206 to 269 s each on one H100.", "single point with HSE06 (284 atoms): 571 s on one H100.", "single point with LAK, 5 runs (284 to 286 atoms): 2,694 to 4,637 s each on 32 vCPUs (AMD EPYC, Intel Xeon).", "single point with LAK (284 atoms): 157 s on one H100.", "survey of an interstitial's places with the learned potential PET-MAD, 2 runs (286 atoms): 98 to 174 s each on 16 vCPUs (Intel Xeon).", "single point with PBEsol, 5 runs (284 to 286 atoms): 705 to 1,430 s each on 32 vCPUs (AMD EPYC, Intel Xeon)."]}